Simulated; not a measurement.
{"formula": "Ca2AcUO6", "space_group": "R3", "property": "effective masses", "method": {"name": "r²SCAN+U without spin–orbit coupling or phonons, as the bare bands' conductivity masses, averaged over each edge's carriers at 300 K", "program": "The DFT code and BoltzTraP2 26.3.1"}, "notes": ["A carrier's mass is the harmonic mean over directions.", "The distance to the next band is the least at one k-point, among the states within 0.1 eV of the edge.", "A density-of-states mass is that of one band with both spins which would hold as many carriers.", "The moments are held in their order, which a real crystal may have lost at 300 K. Another order, even of nearly the same energy, can halve or double a heavy mass.", "Values are capped at 50 mₑ. A heavier mass is only rough, and the interpolation's noise can make it far too light.", "These masses can depend strongly on the U, and with the same U two codes differed by a quarter in one of our tests. Real carriers in such a crystal may hop as small polarons, which are left out.", "In reality an actinide's 5f bands are much changed by spin–orbit coupling and by correlation, which are left out, so the figures for any edge that is made of them are only a rough guide.", "Coordinates of k are in the reciprocal axes of the conventional cell.", "The remaining notes are on the crystal's structure and ground state.", "The ground state's moments on uranium are the spins alone, without the orbital moments that spin–orbit coupling brings. The real moments on uranium, and their order, may be quite different, or they may vanish.", "In our tests on UO₂, CeO₂ and CeF₃, the gap in r²SCAN+U was about 1 to 3 eV too narrow (against the measured gaps in Chen and Kaltsoyannis, J. Phys. Chem. C 126, 11426, 2022; Lukens et al., Chemical Science, 2023; and Itoh et al., Journal of Luminescence, 2009).", "With spin–orbit coupling a gap in r²SCAN+U is usually too narrow, so it needn't be nearer the real one than the gap without.", "r²SCAN+U can choose the wrong magnetic order, or give one to a crystal that really has none."], "caution": "Some of these results are doubtful; see the notes after them.", "values": {"electron_mass_mₑ": 7.9, "electron_masses_by_direction_mₑ": {"in the ab plane": 6.9, "along c": 11}, "electron_density_of_states_mass_mₑ": 11, "effective_density_of_conduction_states_at_300_K_per_cm3": 9.2e+20, "conduction_bottom_at": "near k = (0.31, −0.3, 0.35)", "distance_to_the_next_conduction_band_of_its_spin_eV": 0.0, "distance_to_the_conduction_bottom_of_the_other_spin_eV": 0.21, "hole_mass_mₑ": "over 50", "hole_masses_by_direction_mₑ": {"in the ab plane": "over 50", "along c": "over 50"}, "hole_density_of_states_mass_mₑ": 29, "effective_density_of_valence_states_at_300_K_per_cm3": 3.9e+21, "valence_top_at": "zone-boundary point k = (0.5, 0, 0.5)", "distance_to_the_next_valence_band_of_its_spin_eV": 1.34, "distance_to_the_valence_top_of_the_other_spin_eV": 1.29}, "structure": {"cell": {"a": 5.98, "c": 15.482}, "sites": [["Ca", "3a", 0, 0, 0], ["Ca", "3a", 0, 0, 0.4908], ["Ac", "3a", 0, 0, 0.2191], ["U", "3a", 0, 0, 0.7041], ["O", "9b", 0.016, 0.7359, 0.6116], ["O", "9b", 0.0335, 0.3403, 0.7685]], "relaxed_in": "r²SCAN+U (U = 1 eV on uranium)", "starting_structure": "a calculated one from the Alexandria database"}, "ground_state": {"method": "r²SCAN+U", "program": "dft", "energy_above_hull_meV_per_atom": 43, "magnetic_order": "ferromagnetic", "kind_of_order_is_decided_in_this_method": false}, "notes_on_the_results": {"notes": ["Holes, whose edge lies at the zone-boundary point k = (0.5, 0, 0.5): 260 mₑ in the ab plane and 500 along c, with a harmonic mean of 310. Their density-of-states mass, that of one band with both spins which would hold as many carriers as all their valleys do, is 28.8 mₑ. At the edge's own wavevector, the next band of its spin lies 1.53 eV lower. Among the states within 0.1 eV of the edge, that vertical distance falls to about 1.34 eV. The other spin's edge lies about 1.29 eV lower.", "HSE06 puts the conduction bottom at Γ, so the electrons' masses may differ from these.", "The remaining notes are on the crystal's structure and ground state.", "The magnetic order is undecided, since the lowest states are too close to rank with confidence."], "on_the_method": {"known_error": "We have no test on magnets or on bands as narrow as its electrons' and holes', whose masses depend strongly on the functional and the U, and whose real carriers often hop as small polarons."}}, "run_times": {"this_property": ["r²SCAN+U single point with band energies, 6 runs (10 atoms, 392 k-points, spin-polarised): from 24 s (bands at 1 k-point) to 89 s (bands at 320 k-points) on 16 vCPUs (Intel Xeon), summing to 5.5 min.", "BoltzTraP2, band interpolation and Boltzmann transport (10 atoms, 10 bands, 390 irreducible k-points): 8 s on 4 vCPUs (Intel Xeon).", "Together these used 89 vCPU-minutes."]}}